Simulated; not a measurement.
{"formula": "PuIr6Si4", "space_group": "P-6m2", "property": "relaxed structure and formation energy", "method": {"name": "r²SCAN", "program": "dft", "known_error": "On compounds of Pa to Cm in our tests, with or without rVV10, it missed over 50 measured formation enthalpies by 0.07 to 0.08 eV per atom and 147 volumes by 2.2% on average."}, "notes": ["A learned potential took the relaxation's first steps, and DFT finished it. No distortion of lower symmetry was looked for, except any that an order of spins or orbitals brings, so the crystal may be unstable against one.", "The values with spin–orbit coupling rest on a further run, with no atom moved and the spins started along c. All the others leave it out. With Pa to Cm we haven't tested the coupling's effect on the formation energy against measurement, and it can differ much between functionals and between programs.", "The hull is built from a list of measured and predicted phases of these elements, in the same method. Most of those were relaxed by a learned potential and then loosely by DFT, which in a few left the potential's cell as it was.", "In our tests the cohesive energies of 22 transition metals missed by 0.4 eV per atom on average, and a compound carries its elements' errors in proportion.", "In our tests the cohesive energies of Th to Cm missed by up to 1 eV per atom.", "The density takes Pu's mass number as 244.", "The states at the Fermi level are averaged over about 0.1 eV.", "A label such as Ir1 counts that element's sites, in the structure's order.", "Our list of phases has no other structure of this formula, so none was compared.", "A partly filled 5f shell has several states in r²SCAN, and a calculation can end in one that is up to 0.1 eV per atom above the lowest, with another gap and another ranking of the magnetic orders. In our tests, r²SCAN's volumes for metals with moments on plutonium ran from 6% too small to 10% too large.", "The moments on plutonium are the spins alone, without the orbital moment, which opposes the spin and is usually as large or larger. The real moments on plutonium, and their order, may be quite different, and in many such metals they vanish. With five 5f electrons plutonium's real moment is about 1 μB at most, and with six it is zero, so a larger spin here doesn't mean a larger real moment.", "Plutonium has no stable isotope, so this crystal is radioactive.", "DFT can miss strong correlation in the 5f bands of plutonium, so the real states at the Fermi level may be quite different.", "r²SCAN can give a metal moments that are too large, or that the real one lacks, and can choose the wrong order."], "caution": "Some of these results are doubtful; see the notes after them.", "structure": {"cell": {"a": 6.99, "c": 3.837}, "sites": [["Pu", "1a", 0, 0, 0], ["Ir", "3j", 0.5328, 0.4672, 0], ["Ir", "3k", 0.1987, 0.8013, 0.5], ["Si", "1c", "1/3", "2/3", 0], ["Si", "3k", 0.8023, 0.1977, 0.5]], "relaxed_in": "r²SCAN", "before_relaxation": {"source": "a calculated one from the Alexandria database", "space_group": "P-6m2", "cell": {"a": 7.048, "c": 3.845}, "sites": [["Pu", "1a", 0, 0, 0], ["Ir", "3j", 0.533, 0.467, 0], ["Ir", "3k", 0.198, 0.802, 0.5], ["Si", "1c", "1/3", "2/3", 0], ["Si", "3k", 0.8026, 0.1974, 0.5]]}}, "values": {"formation_energy_eV_per_atom": -0.854, "energy_above_hull_meV_per_atom": 0, "cohesive_energy_eV_per_atom": 6.73, "band_gap_eV": 0.0, "states_at_fermi_level_per_eV_per_atom": 0.44, "unenhanced_sommerfeld_coefficient_mJ_per_K2_per_mol_of_atoms": 1.04, "density_g_per_cm3": 15.44, "volume_Å3_per_atom": 14.76, "magnetic_order": "antiferromagnetic", "kind_of_order_is_decided_in_this_method": true, "net_moment_μB_per_formula_unit": 0.0, "formation_energy_with_spin_orbit_eV_per_atom": -0.832, "band_gap_with_spin_orbit_eV": 0.0, "states_at_fermi_level_with_spin_orbit_per_eV_per_atom": 0.47, "dimensions_of_bonding": 3, "is_polar": false, "nearest_neighbours_Å": {"Ir–Si": 2.4, "Pu–Si": 3.07}, "neighbours": {"Pu": "6 Si at 3.07 Å and 12 Ir (6 at 3.08 and 6 at 3.52 Å)", "Ir1": "5 Si (1 at 2.41 and 4 at 2.52 Å), 6 Ir (2 at 2.81 and 4 at 2.87 Å) and 2 Pu at 3.52 Å", "Ir2": "4 Si (2 at 2.40 and 2 at 2.52 Å), 6 Ir (2 at 2.82 and 4 at 2.87 Å) and 2 Pu at 3.08 Å", "Si1": "9 Ir (3 at 2.41 and 6 at 2.52 Å) [tricapped trigonal prism]", "Si2": "6 Ir (2 at 2.40 and 4 at 2.52 Å), 2 Si at 2.85 Å and 2 Pu at 3.07 Å"}, "shortest_distances_of_other_pairs_Å": {"Pu–Pu": 3.84}, "lowest_mixture_of_other_formulas": [{"formula": "Pu2Ir12Si7", "space_group": "P-6", "share_of_atoms": 0.764, "formation_energy_eV_per_atom": -0.836, "structure_is_from": "Alexandria"}, {"formula": "IrSi", "space_group": "Pnma", "share_of_atoms": 0.145, "formation_energy_eV_per_atom": -0.731, "structure_is_from": "the Materials Project"}, {"formula": "PuIr2Si2", "space_group": "I4/mmm", "share_of_atoms": 0.091, "formation_energy_eV_per_atom": -1.048, "structure_is_by_analogy": true}], "energy_above_that_mixture_meV_per_atom": -14}, "notes_on_the_results": {"notes": ["The formation energy is relative to distorted δ-Pu (not its usual form, antiferromagnetic in r²SCAN, unlike the real metal), fcc Ir and diamond Si.", "The relaxed crystal is itself among the listed phases, one from Alexandria.", "In its magnetic order, a distortion shifts atoms by up to 0.01 Å, which is averaged out in the structure that is given."]}, "run_times": {"relaxation_and_ground_state": ["The learned potential PET-OMat, first guess at the structure, which DFT may not use (11 atoms): 8 s on 4 vCPUs (AMD EPYC).", "r²SCAN single point, 6 runs (11 atoms, spin-polarised): from 54 s (96 k-points) to 3.9 min (637 k-points) on 4 vCPUs (Intel Xeon), summing to 12 min.", "r²SCAN single point, 8 runs (22 atoms, spin-polarised): from 26 s (5×5×5 k-mesh, light settings) to 5.0 min (384 k-points) on 16 vCPUs (Intel Xeon), summing to 20 min.", "r²SCAN relaxation, 4 runs (spin-polarised): from 99 s (11 atoms, 270 k-points, 7 steps) to 11 min (22 atoms, 384 k-points, 4 steps) on 16 vCPUs (Intel Xeon), summing to 20 min.", "r²SCAN single point with band energies (22 atoms, 384 k-points, bands at 141 k-points, spin-polarised): 6.0 min on 16 vCPUs (Intel Xeon).", "r²SCAN single point with density of states (22 atoms, 75 k-points, 600-point k-mesh for the density of states, spin-polarised): 1.9 min on 16 vCPUs (Intel Xeon).", "r²SCAN+SOC single point with density of states (22 atoms, 75 k-points, 600-point k-mesh for the density of states): 16 min on 16 vCPUs (Intel Xeon).", "Together these used 18 vCPU-hours."]}}